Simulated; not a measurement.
{"formula": "Cs2Mo2O7", "space_group": "C2/m", "property": "relaxed structure and formation energy", "method": {"name": "r²SCAN+rVV10", "program": "dft"}, "notes": ["DFT took every step of the relaxation. No distortion of lower symmetry was looked for, except any that an order of spins or orbitals brings, so the crystal may be unstable against one.", "The hull is built from a list of measured and predicted phases of these elements, in the same method. Most of those were relaxed by a learned potential and then loosely by DFT, which in a few left the potential's cell as it was.", "In our tests the cohesive energies of 22 transition metals missed by 0.4 eV per atom on average, and a compound carries its elements' errors in proportion.", "A label such as O1 counts that element's sites, in the structure's order.", "The formation energy is relative to bcc Cs, bcc Mo and O₂ molecules.", "Another structure of this formula, in space group P2_1/c, lies 69 meV per atom below the crystal.", "In a wide-gap oxide of Ti, V, Nb, Ta, Mo or W, the gap in r²SCAN+rVV10 is typically 0 to 15% below the measured edge of absorption, by our tests."], "caution": "Some of these results are doubtful; see the notes after them.", "values": {"formation_energy_eV_per_atom": -2.21, "energy_above_hull_meV_per_atom": 71, "cohesive_energy_eV_per_atom": 5.26, "band_gap_eV": 4.08, "gap_is_direct": false, "least_direct_gap_eV": 4.16, "density_g_per_cm3": 3.91, "volume_Å3_per_atom": 21.97, "magnetic_order": "none", "dimensions_of_bonding": 3, "is_polar": false, "nearest_neighbours_Å": {"Mo–O": 1.73, "Cs–O": 2.97}, "neighbours": {"Cs": "8 O (6 at 2.97 to 3.09 and 2 at 3.90 Å) [2 more O at 4.13 Å]", "Mo": "4 O (2 at 1.73, 1 at 1.74 and 1 at 1.90 Å) [MoO₄ tetrahedron]", "O1": "2 Mo at 1.90 Å (180° apart) and 4 Cs at 3.90 Å", "O2": "1 Mo at 1.74 Å and 2 Cs at 3.04 Å", "O3": "1 Mo at 1.73 Å and 2 Cs at 2.97 and 3.09 Å"}, "shortest_distances_of_other_pairs_Å": {"Mo–Mo": 3.8}, "lowest_mixture_of_other_formulas": [{"formula": "Cs4Mo5O17", "space_group": "P-1", "share_of_atoms": 0.788, "formation_energy_eV_per_atom": -2.262, "structure_is_by_analogy": true}, {"formula": "Cs2MoO4", "space_group": "Pnma", "share_of_atoms": 0.212, "formation_energy_eV_per_atom": -2.323, "structure_is_from": "the Materials Project"}], "energy_above_that_mixture_meV_per_atom": 64}, "measured": ["Measured on Cs2Mo2O7 (phase not stated): formation enthalpy -550.3 kcal/mol, or -2.169 eV/atom (298.15 K, solution calorimetry).", "Measured on Cs2Mo2O7 (alpha, monoclinic, P21/c): formation enthalpy -2302 kJ/mol, or -2.169 eV/atom (powder, 298.15 K, solution calorimetry).", "Measured on Cs2Mo2O7 (phase not stated): formation enthalpy -550.3 kcal/mol (298.15 K, solution calorimetry).", "Measured on Cs2Mo2O7 (P21/c): volume 19.39 Å³/atom (293 K, diffraction)."], "structure": {"cell": {"a": 8.527, "b": 9.896, "c": 5.754, "beta": 95.35}, "sites": [["Cs", "4g", 0, 0.2666, 0], ["Mo", "4i", 0.2211, 0, 0.4782], ["O", "2c", 0, 0, 0.5], ["O", "4i", 0.3199, 0, 0.7565], ["O", "8j", 0.2711, 0.1415, 0.3243]], "relaxed_in": "r²SCAN+rVV10", "before_relaxation": {"source": "a calculated one from the Alexandria database", "space_group": "C2/m", "cell": {"a": 8.798, "b": 11.728, "c": 5.77, "beta": 100.44}, "sites": [["Cs", "4g", 0, 0.3068, 0], ["Mo", "4i", 0.2021, 0, 0.4183], ["O", "2c", 0, 0, 0.5], ["O", "4i", 0.3441, 0, 0.6768], ["O", "8j", 0.2261, 0.1229, 0.2512]]}}, "notes_on_the_results": {"notes": ["The crystal's relaxation moved far from the starting structure.", "Through its 4 O, Mo shares a corner with 1 Mo (Mo–O–Mo 180°). That count leaves out Cs.", "Started from a learned potential's guess instead, DFT relaxes the crystal into another form, which isn't clearly lower.", "The crystal lies 71 meV per atom above another structure of this formula, one built by analogy with a form of K₂Mo₂O₇, in space group P-1. That structure has a formation energy of −2.281 eV per atom and 18.9 Å³ per atom, and is listed with 22 atoms in its primitive cell. On its own mesh of k-points, that structure's gap is 3.9 eV in r²SCAN+rVV10.", "No moments survive from a start with parallel spins.", "The band gap is indirect, from the zone-boundary point k = (0, 0, 0.5) to the zone-boundary point k = (0, 1, 0.5). The least direct gap lies at the zone-boundary point k = (0, 1, 0.5). Here k is in the reciprocal axes of the conventional cell."], "on_the_method": {"known_error": "On compounds with a large volume per atom in our tests, it missed measured formation enthalpies by 0.06 eV per atom and volumes by 1.7% on average. Its competing phases and elements may have used any of our builds. Put on one zero, their energies agreed within 0.13 meV per atom in nine of ten, but about one magnetic run in fifty ended in another state."}}, "run_times": {"relaxation_and_ground_state": ["The learned potential PET-MAD, first guess at the structure, which DFT may not use (11 atoms): 16 s on 4 vCPUs (AMD EPYC).", "r²SCAN+rVV10 single point, 2 runs (11 atoms, spin-polarised): 20 s (30 k-points) and 21 s (36 k-points) on 4 vCPUs (Intel Xeon).", "r²SCAN+rVV10 single point, 2 runs (11 atoms): 10 s (175 k-points) and 12 s (180 k-points) on 16 vCPUs (Intel Xeon).", "r²SCAN+rVV10 relaxation, 2 runs (11 atoms, 36 k-points): 7 s (3 steps) and 15 s (7 steps) on 16 vCPUs (Intel Xeon).", "r²SCAN+rVV10 relaxation, 2 runs (11 atoms, 24 k-points): 22 s (2 steps) and 64 s (13 steps) on 4 vCPUs (Intel Xeon).", "r²SCAN+rVV10 single point with band energies (11 atoms, 36 k-points, bands at 100 k-points): 18 s on 16 vCPUs (Intel Xeon).", "r²SCAN+rVV10 single point with band energies, 2 runs (11 atoms, 36 k-points): 9 s (bands at 10 k-points) and 13 s (bands at 40 k-points) on 4 vCPUs (Intel Xeon).", "Together these used 28 vCPU-minutes."]}}